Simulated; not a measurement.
{"formula": "YAg5Te4", "space_group": "Immm", "property": "electric field gradients and quadrupole couplings", "method": {"name": "r²SCAN+rVV10", "program": "dft", "known_error": "In our tests on 74 crystals, 83 quadrupole couplings of various elements lay typically 10% from the measured ones, and within 25% four times in five, though small ones can be far off."}, "notes": ["The gradients are for atoms at rest. Vzz is the tensor's principal value of largest size. A site's number counts its element's sites in the structure's order.", "Spin–orbit coupling is left out, which can move the gradients at and beside Te. In our tests it moved some heavy elements' by next to nothing, and Bi's in Bi₂Se₃ by over half.", "The remaining notes are on the crystal's structure and ground state.", "r²SCAN+rVV10 puts Cu's and Ag's filled d levels too high, so such a compound's gap is typically 0.6 to 1.1 eV too narrow, and can close."], "caution": "Some of these results are doubtful; see the notes after them.", "values": {"sites": {"Ag1": {"Vzz_1e21_V_per_m2": 11.8, "asymmetry": 0.12, "Vzz_axis": "along c"}, "Ag2": {"Vzz_1e21_V_per_m2": -1.99, "asymmetry": 0.58, "Vzz_axis": "at 18° to its shortest bond (to Te)"}, "Y": {"Vzz_1e21_V_per_m2": -1.6, "asymmetry": 0.93}, "Te1": {"Vzz_1e21_V_per_m2": -9.42, "asymmetry": 0.78}, "Te2": {"Vzz_1e21_V_per_m2": 20.6, "asymmetry": 0.91}}}, "structure": {"cell": {"a": 4.428, "b": 8.355, "c": 14.779}, "sites": [["Ag", "2a", 0, 0, 0], ["Ag", "8l", 0, 0.2164, 0.3124], ["Y", "2d", 0.5, 0, 0.5], ["Te", "4h", 0, 0.2666, 0.5], ["Te", "4j", 0.5, 0, 0.2886]], "relaxed_in": "r²SCAN+rVV10", "starting_structure": "a calculated one from the Alexandria database"}, "ground_state": {"method": "r²SCAN+rVV10", "program": "dft", "energy_above_hull_meV_per_atom": 90, "magnetic_order": "none"}, "notes_on_the_results": {"notes": ["By Löwdin's projections, Ag1's d orbitals hold 9.93 electrons, and dxy + dx²−y² − (dxz + dyz)/2 − dz² is −0.02, with z along the axis of Vzz; Ag2's d orbitals hold 9.90 electrons, and dxy + dx²−y² − (dxz + dyz)/2 − dz² is +0.01, with z along the axis of Vzz. These counts move charge from anions to cations, so they compare only between sites with like neighbours, and to about 0.03 electron. A positive imbalance makes Vzz more positive, but uneven p orbitals, which aren't counted, often outweigh it.", "Where the asymmetry is near 1, Vzz's sign and axis say little."]}, "run_times": {"this_property": ["r²SCAN+rVV10 single point with electric field gradients (10 atoms, 135 k-points): 23 s on 4 vCPUs (AMD EPYC).", "r²SCAN+rVV10 single point (10 atoms, 135 k-points): 30 s on 4 vCPUs (AMD EPYC).", "Together these used 3.5 vCPU-minutes."]}}